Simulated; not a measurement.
{"formula": "LaAgOS", "space_group": "P4bm", "property": "phonon spectrum", "method": {"name": "harmonic phonons by finite displacements in r²SCAN", "program": "The DFT code for the forces and phonopy 4.13 for the interpolation, with our own scripts for the force constants and sums", "known_error": "In our tests of r²SCAN on insulators without moments, the highest optical frequency at Γ, without any longitudinal shift, was typically 1.3% from the measured one (91 crystals) and the entropy at 298 K 1.2% (62), with nine in ten within about 6 and 4%, but one soft polar mode was 30% too low."}, "notes": ["The force constants are from frozen waves at 6 distinct wavevectors, on a superlattice that is at least 11 Å across.", "The LO–TO splitting is from Born charges and ε∞ found by perturbation theory with r²SCAN.", "The sums over the modes are given whether or not the crystal survives to each temperature, and leave out anharmonicity and thermal expansion.", "An instability between the calculated wavevectors could be missed, as could a weak one to a uniform strain.", "The Debye temperature is that of a Debye spectrum with the same mean frequency, and can lie far from the usual one, which rests on the sound waves.", "The dispersion's lines are in the reciprocal axes of the conventional cell, and run from Γ up to the wave that doubles the primitive cell. A point with * is interpolated, which is least sure for the lowest branches, and can make a real mode imaginary. At ζ = 0 the longitudinal modes have their shift for that direction.", "The remaining notes are on the crystal's structure and ground state.", "r²SCAN puts Cu's and Ag's filled d levels too high, so such a compound's gap is typically 0.6 to 1.1 eV too narrow, and can close."], "values": {"has_imaginary_modes": false, "highest_frequency_cm-1": 544, "optical_frequencies_at_gamma_cm-1": [25, 25, 25, 46, 63, 65, 65, 91, 92, 92, 94, 105, 112, 112, 118, 118, 121, 121, 125, 130, 165, 165, 190, 204, 204, 211, 212, 220, 220, 225, 225, 259, 262, 281, 288, 295, 295, 301, 301, 306, 438, 438, 466, 522, 544], "frequencies_at_zone_boundary_cm-1": {"Z": [13, 13, 25, 32, 32, 43, 61, 64, 64, 66, 73, 94, 94, 94, 105, 108, 108, 118, 118, 124, 124, 124, 130, 165, 165, 192, 203, 203, 212, 222, 222, 223, 223, 249, 259, 262, 288, 293, 295, 295, 301, 301, 305, 438, 438, 521, 543, 543], "X": [27, 27, 54, 54, 63, 63, 73, 73, 77, 77, 78, 78, 85, 85, 98, 98, 110, 110, 134, 134, 146, 146, 165, 165, 184, 184, 195, 195, 200, 200, 216, 216, 221, 221, 263, 263, 284, 284, 305, 305, 369, 369, 374, 374, 482, 482, 507, 507], "R": [28, 28, 58, 58, 62, 62, 66, 66, 74, 74, 81, 81, 86, 86, 98, 98, 114, 114, 131, 131, 150, 150, 164, 164, 184, 184, 194, 194, 196, 196, 216, 216, 224, 224, 263, 263, 284, 284, 305, 305, 371, 371, 374, 374, 478, 478, 506, 506], "A": [55, 55, 57, 57, 66, 66, 70, 70, 83, 83, 84, 84, 90, 90, 96, 96, 98, 98, 101, 101, 130, 130, 142, 142, 187, 187, 189, 189, 209, 209, 217, 217, 230, 230, 263, 263, 333, 333, 342, 342, 367, 367, 382, 382, 459, 459, 481, 481], "M": [55, 55, 59, 59, 66, 66, 70, 70, 83, 83, 83, 83, 94, 94, 98, 98, 100, 100, 101, 101, 130, 130, 142, 142, 185, 185, 186, 186, 214, 214, 222, 222, 227, 227, 261, 261, 333, 333, 341, 341, 367, 367, 382, 382, 458, 458, 481, 481]}, "dispersion_cm-1": {"(ζ, 0, 0)": {"ζ = 0": [0, 0, 0, 25, 25, 28, 46, 63, 65, 67, 91, 92, 92, 94, 105, 112, 115, 118, 118, 121, 125, 130, 155, 165, 172, 190, 204, 204, 211, 212, 220, 221, 225, 226, 259, 262, 281, 288, 295, 295, 301, 306, 414, 438, 441, 466, 522, 544], "ζ = 1/4*": [22, 25, 33, 47, 49, 51, 60, 64, 67, 73, 81, 87, 91, 96, 97, 103, 108, 124, 125, 126, 132, 135, 155, 174, 180, 186, 192, 196, 210, 211, 217, 217, 223, 223, 259, 273, 274, 294, 297, 307, 314, 322, 415, 421, 443, 479, 511, 534], "ζ = 1/2": [27, 27, 54, 54, 63, 63, 73, 73, 77, 77, 78, 78, 85, 85, 98, 98, 110, 110, 134, 134, 146, 146, 165, 165, 184, 184, 195, 195, 200, 200, 216, 216, 221, 221, 263, 263, 284, 284, 305, 305, 369, 369, 374, 374, 482, 482, 507, 507]}, "(ζ, ζ, 0)": {"ζ = 0": [0, 0, 0, 25, 25, 28, 46, 63, 65, 67, 91, 92, 92, 94, 105, 112, 115, 118, 118, 121, 125, 130, 155, 165, 172, 190, 204, 204, 211, 212, 220, 221, 225, 226, 259, 262, 281, 288, 295, 295, 301, 306, 414, 438, 441, 466, 522, 544], "ζ = 1/4*": [33, 40, 47, 50, 53, 60, 62, 69, 70, 79, 84, 90, 90, 93, 96, 99, 105, 111, 120, 122, 125, 150, 158, 158, 183, 186, 191, 195, 199, 214, 214, 220, 225, 226, 258, 269, 304, 307, 316, 321, 322, 326, 394, 421, 443, 477, 500, 522], "ζ = 1/2": [55, 55, 59, 59, 66, 66, 70, 70, 83, 83, 83, 83, 94, 94, 98, 98, 100, 100, 101, 101, 130, 130, 142, 142, 185, 185, 186, 186, 214, 214, 222, 222, 227, 227, 261, 261, 333, 333, 341, 341, 367, 367, 382, 382, 458, 458, 481, 481]}, "(0, 0, ζ)": {"ζ = 0": [0, 0, 0, 25, 25, 25, 48, 63, 65, 65, 92, 92, 94, 98, 105, 112, 112, 118, 118, 121, 121, 125, 130, 165, 165, 191, 204, 204, 212, 220, 220, 225, 225, 249, 259, 262, 288, 293, 295, 295, 301, 301, 306, 438, 438, 522, 543, 544], "ζ = 1/4*": [10, 10, 25, 28, 28, 32, 50, 62, 65, 65, 91, 93, 93, 94, 105, 110, 110, 118, 118, 123, 123, 125, 130, 165, 165, 191, 204, 204, 212, 220, 220, 224, 224, 249, 259, 262, 288, 293, 295, 295, 301, 301, 306, 438, 438, 522, 543, 544], "ζ = 1/2": [13, 13, 25, 32, 32, 43, 61, 64, 64, 66, 73, 94, 94, 94, 105, 108, 108, 118, 118, 124, 124, 124, 130, 165, 165, 192, 203, 203, 212, 222, 222, 223, 223, 249, 259, 262, 288, 293, 295, 295, 301, 301, 305, 438, 438, 521, 543, 543]}}, "density_of_states": {"bin_width_cm-1": 40, "percent_of_modes": [4, 17, 18, 9, 11, 12, 5, 7, 4, 3, 3, 2, 5, 1]}, "mean_frequency_cm-1": 195, "mean_frequency_by_element_cm-1": {"Ag": 77, "La": 134, "O": 375, "S": 196}, "debye_temperature_of_the_mean_frequency_K": 375, "widest_gap_cm-1": 8, "branch_groups": [{"branches": 34, "range_cm-1": [0, 249], "kinetic_energy_percent": {"Ag": 35, "La": 34, "S": 29}}, {"branches": 14, "range_cm-1": [257, 544], "kinetic_energy_percent": {"O": 82, "S": 14}}], "zero_point_energy_meV_per_atom": 36.4, "vibrational_free_energy_meV_per_atom": {"50 K": 35, "100 K": 31, "200 K": 11, "298 K": -20, "600 K": -154, "1000 K": -391}, "vibrational_entropy_J_per_K_mol_atoms": {"50 K": 5.1, "100 K": 12.9, "200 K": 25.2, "298 K": 33.9, "600 K": 50.4, "1000 K": 62.9}, "isochoric_heat_capacity_J_per_K_mol_atoms": {"50 K": 8.0, "100 K": 14.6, "200 K": 20.5, "298 K": 22.6, "600 K": 24.3, "1000 K": 24.7}, "isochoric_specific_heat_at_298_K_J_per_g_K": 0.307, "mean_on_site_force_constant_N_per_m": {"Ag": 50, "La": 181, "O": 141, "S": 79}, "rms_displacement_along_one_axis_at_298_K_Å": {"Ag": 0.156, "La": 0.08, "O": 0.087, "S": 0.106}, "rms_displacement_along_one_axis_at_0_K_Å": {"Ag": 0.051, "La": 0.034, "O": 0.057, "S": 0.056}, "rms_displacement_by_axis_at_298_K_Å": {"Ag": {"c": 0.139, "perpendicular to c": 0.165}, "La": {"c": 0.085, "perpendicular to c": 0.077}, "O": {"c": 0.099, "perpendicular to c": 0.081}, "S": {"c": 0.1, "perpendicular to c": 0.108}}}, "structure": {"cell": {"a": 5.73, "c": 9.263}, "sites": [["Ag", "4c", 0.1933, 0.6933, 0], ["La", "2a", 0, 0, 0.3728], ["La", "2b", 0.5, 0, 0.6405], ["O", "4c", 0.2496, 0.7496, 0.5097], ["S", "2a", 0, 0, 0.8203], ["S", "2b", 0.5, 0, 0.2116]], "relaxed_in": "r²SCAN", "starting_structure": "a calculated one from the Open Quantum Materials Database"}, "ground_state": {"method": "r²SCAN", "program": "dft", "energy_above_hull_meV_per_atom": 0, "magnetic_order": "none"}, "notes_on_the_results": {"notes": ["The optical frequencies at Γ are without the shift of the longitudinal modes, which takes none above the highest.", "The zone's boundary is listed only where a wave doubles the cell. The softest mode there has 71% of its kinetic energy on Ag and 22% on La, and moves the atoms mostly perpendicular to c. Ag moves furthest.", "The remaining notes are on the crystal's structure and ground state.", "The crystal's relaxation began in space group Pba2 with 16 atoms in the primitive cell, and ended within 0.03 Å of the higher symmetry of space group P4bm."]}, "run_times": {"this_property": ["r²SCAN single point (16 atoms, 128 k-points): 45 s on 4 vCPUs (Intel Xeon).", "r²SCAN single point, 64 runs: from 14 s (16 atoms, 128 k-points) to 2.7 min (32 atoms, 64 k-points) on 16 vCPUs, summing to 47 min.", "r²SCAN DFPT permittivity and Born charges with their ground state (16 atoms, 75 k-points, further k-points of its own for the field's response): 37 s on 16 vCPUs (AMD EPYC).", "phonopy, phonon spectrum and thermal properties from given force constants (16 atoms): 2 s on 4 vCPUs (AMD EPYC).", "phonopy, phonon density of states from given force constants (16 atoms): 2 s on 4 vCPUs (AMD EPYC).", "phonopy, phonon dispersion from given force constants (16 atoms): 2 s on 4 vCPUs (AMD EPYC).", "Together these used 13 vCPU-hours."]}}